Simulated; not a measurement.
{"formula": "BaZnIn3", "space_group": "I4mm", "property": "relaxed structure and formation energy", "method": {"name": "r²SCAN", "program": "dft", "known_error": "On alloys and other crystals with few anions or none in our tests, it missed measured formation enthalpies by 0.05 eV per atom and volumes by 1.5% on average. Its competing phases and elements may have used one too. Put on one zero, their energies agreed within 0.13 meV per atom in nine of ten, but about one magnetic run in fifty ended in another state."}, "notes": ["A learned potential took the relaxation's first steps, and DFT finished it. No distortion of lower symmetry was looked for, except any that an order of spins or orbitals brings, so the crystal may be unstable against one.", "The hull is built from a list of measured and predicted phases of these elements, in the same method. Most of those were relaxed by a learned potential and then loosely by DFT, which in a few left the potential's cell as it was.", "The states at the Fermi level are averaged over about 0.1 eV.", "A label such as In1 counts that element's sites, in the structure's order.", "The formation energy is relative to bcc Ba, hcp Zn and tetragonal In.", "The relaxed crystal is itself among the listed phases, one from the Materials Project."], "caution": "Some of these results are doubtful; see the notes after them.", "structure": {"cell": {"a": 4.781, "c": 11.999}, "sites": [["Ba", "2a", 0, 0, 0], ["Zn", "2a", 0, 0, 0.3855], ["In", "2a", 0, 0, 0.6099], ["In", "4b", 0, 0.5, 0.2611]], "relaxed_in": "r²SCAN", "before_relaxation": {"source": "a calculated one from the Materials Project", "space_group": "I4mm", "cell": {"a": 4.769, "c": 12.106}, "sites": [["Ba", "2a", 0, 0, 0], ["Zn", "2a", 0, 0, 0.3865], ["In", "2a", 0, 0, 0.61], ["In", "4b", 0, 0.5, 0.2614]]}}, "values": {"formation_energy_eV_per_atom": -0.481, "energy_above_hull_meV_per_atom": 0, "cohesive_energy_eV_per_atom": 2.62, "band_gap_eV": 0.0, "states_at_fermi_level_per_eV_per_atom": 0.37, "unenhanced_sommerfeld_coefficient_mJ_per_K2_per_mol_of_atoms": 0.88, "density_g_per_cm3": 6.63, "volume_Å3_per_atom": 27.42, "magnetic_order": "none", "dimensions_of_bonding": 3, "is_polar": true, "nearest_neighbours_Å": {"Zn–In": 2.69, "Ba–In": 3.63}, "neighbours": {"Ba": "12 In (4 at 3.63, 4 at 3.73 and 4 at 3.94 Å) and 4 Zn at 3.65 Å", "Zn": "5 In (1 at 2.69 and 4 at 2.82 Å) and 4 Ba at 3.65 Å", "In1": "1 Zn at 2.69 Å, 4 In at 3.00 Å and 4 Ba at 3.63 Å", "In2": "2 Zn at 2.82 Å, 6 In (2 at 3.00 and 4 at 3.38 Å) and 4 Ba (2 at 3.73 and 2 at 3.94 Å) [distorted cuboctahedron]"}, "lowest_mixture_of_other_formulas": [{"formula": "BaIn4", "space_group": "I4/mmm", "share_of_atoms": 0.577, "formation_energy_eV_per_atom": -0.513, "structure_is_from": "the Materials Project"}, {"formula": "BaZn13", "space_group": "Fm-3c", "share_of_atoms": 0.215, "formation_energy_eV_per_atom": -0.216, "structure_is_from": "the Materials Project"}, {"formula": "BaIn2", "space_group": "Imma", "share_of_atoms": 0.208, "formation_energy_eV_per_atom": -0.655, "structure_is_from": "the Materials Project"}], "energy_above_that_mixture_meV_per_atom": -3}, "notes_on_the_results": {"notes": ["Learned potentials relaxed some other structures of this formula and put them higher, and DFT didn't calculate them, so one may still be lower. The nearest is in space group I-4m2, and is estimated to lie about 50 meV per atom higher.", "No moments survive from a start with parallel spins."]}, "run_times": {"relaxation_and_ground_state": ["r²SCAN single point, 4 runs (5 atoms): from 7 s (243 k-points, light settings) to 14 s (600 k-points) on 4 vCPUs (AMD EPYC), summing to 44 s.", "r²SCAN relaxation, 2 runs (5 atoms, 4 steps): 13 s (256 k-points) and 22 s (600 k-points) on 4 vCPUs (AMD EPYC).", "r²SCAN single point with band energies (5 atoms, 400 k-points, bands at 153 k-points): 26 s on 4 vCPUs (AMD EPYC).", "Together these used 7.0 vCPU-minutes."]}}